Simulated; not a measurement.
{"formula": "CaSeO4", "space_group": "P2_1/c", "property": "elastic stiffness", "method": {"name": "r²SCAN, from the stresses under strains of about 1% with the atoms relaxed, at 0 K", "program": "dft", "known_error": "In our tests of r²SCAN on semiconductors and insulators without moments, the bulk modulus was typically 6% from the measured one (167 crystals), and the shear modulus 4%, mostly too high (57)."}, "notes": ["The constants are the independent ones, in Voigt's notation, with x along a and y in the plane of a and b.", "The first three moduli are a polycrystal's, as Hill's means of Reuss's and Voigt's bounds, and they give the sound speeds and the Debye temperature. The hydrostatic bulk modulus is a single crystal's, in the limit of zero pressure. The minimum conductivity is Cahill's estimate of what vibrations alone would carry in the same solid fully disordered, at high temperature, and isn't the crystal's.", "An elastically stable crystal can still have unstable vibrations.", "The remaining notes are on the crystal's structure and ground state.", "A real form can lie above another if it is made at high pressure or temperature. DFT can also misrank two forms, as r²SCAN puts rutile above anatase, and hcp Co above bcc.", "The gap in r²SCAN is typically 20 to 30% too narrow, by our tests."], "caution": "The crystal's structure or ground state is in some doubt; see the notes after the results.", "values": {"bulk_modulus_GPa": 69.7, "shear_modulus_GPa": 33.5, "young_modulus_GPa": 86.6, "poisson_ratio": 0.29, "elastically_stable": true, "elastic_constants_GPa": {"C11": 124, "C12": 33.1, "C13": 47.7, "C22": 118, "C23": 54.8, "C33": 116, "C44": 36.8, "C55": 30.8, "C66": 29.7, "C15": 4.3, "C25": -4.5, "C35": -8.8, "C46": -3.6}, "density_g_per_cm3": 3.87, "hydrostatic_bulk_modulus_GPa": 69.4, "bulk_modulus_bounds_GPa": [69.4, 69.9], "shear_modulus_bounds_GPa": [32.7, 34.3], "universal_anisotropy_index": 0.25, "bulk_over_shear_modulus": 2.08, "young_moduli_along_x_y_z_GPa": [101, 91.1, 79.5], "linear_compressibilities_along_x_y_z_per_TPa": [5.05, 5.16, 4.19], "longitudinal_sound_speed_km_per_s": 5.44, "transverse_sound_speed_km_per_s": 2.94, "mean_sound_speed_km_per_s": 3.29, "debye_temperature_K": 415, "minimum_lattice_thermal_conductivity_W_per_m_K": 1.1}, "measured": ["Measured on CaSeO4 (tetragonal, I41/a): density 3.93 g/cm³."], "structure": {"cell": {"a": 6.691, "b": 7.088, "c": 8.316, "beta": 127.12}, "sites": [["Ca", "4e", 0.1876, 0.149, 0.2788], ["Se", "4e", 0.3107, 0.6621, 0.195], ["O", "4e", 0.1197, 0.6546, 0.607], ["O", "4e", 0.1772, 0.5008, 0.2438], ["O", "4e", 0.3432, 0.6018, 0.0208], ["O", "4e", 0.3993, 0.2095, 0.1131]], "relaxed_in": "r²SCAN", "starting_structure": "a calculated one from the Materials Project"}, "ground_state": {"method": "r²SCAN", "program": "dft", "energy_above_hull_meV_per_atom": 8, "magnetic_order": "none"}, "notes_on_the_results": {"notes": ["The remaining notes are on the crystal's structure and ground state.", "The crystal lies 8 meV per atom above another structure of this formula, one from the Materials Project in space group Cmce."]}, "run_times": {"this_property": ["r²SCAN relaxation in a fixed cell for the elastic constants, 9 runs (24 atoms, 60 k-points): from 21 s (1 step) to 2.0 min (6 steps) on 4 vCPUs, summing to 9.8 min."]}}